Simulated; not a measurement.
{"series": "Knocking atoms off a monolayer of MoS₂, then modified (added F: 2 in the cell, or 1.4 per nm²), along the normal", "what_changes": "the kicked atoms", "about": "These values are gathered from the members' own records, and the series may have further members that aren't given here. A pair of members is compared in the methods that have both. The methods disagree on it if two put it in opposite orders, each by more than any stated margin, and it's otherwise too close to tell if one is within that margin. Signs are counted likewise. A percentage is null where the mean size is within the margin. Agreement between methods doesn't show that they're right.", "quantities": [{"quantity": "the least kick that takes it off, in eV", "methods_and_checks": ["Molecular dynamics in r²SCAN in VASP, on few k-points, with each threshold found to within 3%. Where surfaces are compared, each has one site, chosen for its few bonds to the host, and beside a foreign atom if any is. It needn't be the easiest site. A group's atoms all get the same velocity, and the threshold for a recoil of just one of them could be quite different. A sample was searched again in other functionals. Three thresholds in r²SCAN were checked against electron-beam damage. A threshold's largest part is the energy to free an atom, which was checked by 24 elements' cohesive energies, without zero-point or spin–orbit terms. In r²SCAN those are a mean of 0.36 eV (6%) off, and the differences between elements 0.51 eV (25%), of which 94% have the right sign. The three thresholds meet the marks that were set beforehand, and those differences miss theirs, of 20%. Neither check has a surface of this sort, so it's unchecked."], "members": [{"member": "F from atom 48, with 1 bond to S", "note": "Its own record lists doubts.", "r²SCAN": 2.64}, {"member": "SF₂ from atom 22, with 3 bonds to Mo", "note": "Its own record lists doubts.", "r²SCAN": 2.5}]}, {"quantity": "the frozen removal energy, in eV", "methods_and_checks": ["In VASP, on few k-points. The energy to take the kicked atoms far away with every atom frozen, theirs and the slab's, as single points on the r²SCAN structure. The slab and the free atoms are each neutral, and each the lowest that a few starting spins led to. The other methods start from r²SCAN's electronic states, and only rVV10 has long-range dispersion. Nothing relaxes, so it's more than a desorption energy. It can't be measured."], "members": [{"member": "F from atom 48, with 1 bond to S", "note": "Its own record lists doubts.", "r²SCAN": 2.42, "r²SCAN+rVV10": 2.5, "PBEsol": 3.03, "RPBE": 2.23, "HSE06": 2.21}, {"member": "SF₂ from atom 22, with 3 bonds to Mo", "note": "Its own record lists doubts.", "r²SCAN": 2.83, "r²SCAN+rVV10": 3.18, "PBEsol": 3.12, "RPBE": 1.71, "HSE06": 2.6}], "agreement": {"margin": 0.1, "all methods": {"on_each_member's_sign": {"agree": 2, "disagree": 0}, "on_each_pair's_order": {"agree": 0, "disagree": 1}}, "r²SCAN+rVV10 against r²SCAN": {"on_each_member's_sign": {"agree": 2, "disagree": 0}, "on_each_pair's_order": {"agree": 1, "disagree": 0}, "mean_difference": 0.215, "mean_absolute_difference_as_percent_of_the_mean_size": 8.2, "mean_absolute_difference_in_changes_between_members_as_percent_of_their_mean_size": 65.9}, "PBEsol against r²SCAN": {"on_each_member's_sign": {"agree": 2, "disagree": 0}, "on_each_pair's_order": {"agree": 0, "disagree": 0, "too_close_to_tell": 1}, "mean_difference": 0.45, "mean_absolute_difference_as_percent_of_the_mean_size": 17.1, "mean_absolute_difference_in_changes_between_members_as_percent_of_their_mean_size": 78.0}, "RPBE against r²SCAN": {"on_each_member's_sign": {"agree": 2, "disagree": 0}, "on_each_pair's_order": {"agree": 0, "disagree": 1}, "mean_difference": -0.655, "mean_absolute_difference_as_percent_of_the_mean_size": 25.0, "mean_absolute_difference_in_changes_between_members_as_percent_of_their_mean_size": 226.8}, "HSE06 against r²SCAN": {"on_each_member's_sign": {"agree": 2, "disagree": 0}, "on_each_pair's_order": {"agree": 1, "disagree": 0}, "mean_difference": -0.22, "mean_absolute_difference_as_percent_of_the_mean_size": 8.4, "mean_absolute_difference_in_changes_between_members_as_percent_of_their_mean_size": 4.9}}}]}